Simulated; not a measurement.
{"formula": "Y10Mn13C18", "space_group": "I-43m", "property": "magnetic moments under pressure", "method": {"name": "r²SCAN, from cells of slightly less and more volume with the shape and atoms relaxed, at 0 K", "program": "dft", "known_error": "In our tests of r²SCAN on three strongly magnetic metals, the net moment's fall with pressure was within 12% of the measured one in two of them, but three times too small in YFe₂, and in 29 crystals whose d ln m/d ln V was 1 or more, another meta-GGA found no magnetic order in half, and typically differed by a factor of two in the rest."}, "notes": ["The remaining notes are on the crystal's structure and ground state.", "A non-collinear magnetic order, of which none was calculated, may be lower.", "r²SCAN can give a metal moments that are too large, or that the real one lacks, and can choose the wrong order."], "caution": "The crystal's structure or ground state is in some doubt; see the notes after the results.", "values": {"log_moment_slope_with_log_volume": 2.47, "hydrostatic_bulk_modulus_GPa": 140}, "structure": {"cell": {"a": 10.17}, "sites": [["Y", "8c", 0.2053, 0.2053, 0.2053], ["Y", "12d", 0.25, 0.5, 0], ["Mn", "2a", 0, 0, 0], ["Mn", "24g", 0.0782, 0.0782, 0.7377], ["C", "12e", 0.4317, 0, 0], ["C", "24g", 0.2428, 0.2428, 0.4613]], "relaxed_in": "r²SCAN", "starting_structure": "a calculated one from the Materials Project"}, "ground_state": {"method": "r²SCAN", "program": "dft", "energy_above_hull_meV_per_atom": 0, "magnetic_order": "ferrimagnetic", "kind_of_order_is_decided_in_this_method": false}, "notes_on_the_results": {"notes": ["With 2% less and more volume (steps of 0.02 in ln V), and the shape and atoms relaxed, in the same magnetic order, the pressure changes by +2.92 and −2.68 GPa, which is a bulk modulus of 140 GPa.", "The integral of the spin density's size, which is 0.76 μB per atom, changes by −5.02% when squeezed and by +4.87% when stretched, so d ln m/d ln V is 2.47. The net moment changes by +0.079 and −0.050 μB per formula unit.", "The remaining notes are on the crystal's structure and ground state.", "The magnetic order is undecided, since most of the net moment is that of Mn spins, alone or in chains or layers, on which the other spins' couplings largely cancel, and no order was obtained that differs only in that these alternate.", "In its magnetic order, a distortion shifts atoms by up to 0.06 Å, which is averaged out in the structure that is given."]}, "run_times": {"this_property": ["r²SCAN relaxation in a fixed cell, 5 runs (41 atoms, 6×6×6 k-mesh, spin-polarised): from 2.3 min (1 step) to 8.2 min (6 steps) on 16 vCPUs (AMD EPYC), summing to 27 min."]}}